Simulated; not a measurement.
{"formula": "Ba6CuAg2", "space_group": "P2_1/c", "property": "orbital make-up of the electronic states", "method": {"name": "r²SCAN, with Löwdin's projections of the states", "program": "our DFT code", "known_error": "In our tests on 61 crystals, our DFT code and VASP agreed within 0.05 eV on a centre and 1 point on a share nine times in ten, but another choice of orbitals often changes a share by 10 to 60% of itself, and typically moves a centre by 0.1 eV, or by 0.3 for an early metal's d and 0.7 for a metal's p."}, "notes": ["Our DFT code projects the states on free atoms' orbitals, made orthogonal by Löwdin's method, and our own script averages over energy, so counts and shares are approximate.", "A shell's centre is the mean energy of the middle 80% of its filled states, over all its element's atoms, and its marks are the means around their 10% and 90% points. Its count includes its share of the bonds, so a formally empty shell has one too.", "Energies are from the Fermi level, and states are counted down to −12 eV, or −17 for Ba 5p. A shell may have gaps between its marks, so its centre is a mean and needn't be a level. Weight in a distant band can pull a mark far out, and the centre too.", "Densities of states are of both spins, and are converged to about 5%, except beside narrow peaks and in dips. Those at the Fermi level are averaged over about 0.1 eV, so beside a steep edge they take in its tail.", "The rest of the states lies in shells that aren't named, such as most elements' outer s, or in no orbital, as between the atoms. Most metals' empty p shells aren't projected on, so their neighbours' counts and shares take in part of that weight.", "The empty d shell of Ba is projected on for the shares, and not for the counts.", "The d shell of Ba is wide enough to take in part of the neighbours' states, so its weight at the Fermi level can be too high.", "These states are calculated without spin–orbit coupling, which would split Ba 5p."], "caution": "The crystal's structure or ground state is in some doubt; see the notes after the results.", "structure": {"cell": {"a": 8.004, "b": 8.786, "c": 13.964, "beta": 122.83}, "sites": [["Ba", "4e", 0.1057, 0.1794, 0.4342], ["Ba", "4e", 0.2562, 0.6683, 0.4271], ["Ba", "4e", 0.399, 0.0366, 0.2514], ["Cu", "2a", 0, 0, 0], ["Ag", "4e", 0.1873, 0.1196, 0.7402]], "relaxed_in": "r²SCAN", "starting_structure": "a calculated one from the Alexandria database"}, "values": {"filled_shells": {"Ba 5p": {"electrons_per_atom": 6.0, "centre_eV": -14.59, "lower_mark_eV": -14.8, "upper_mark_eV": -14.4}, "Cu 3d": {"electrons_per_atom": 9.9, "centre_eV": -3.13, "lower_mark_eV": -3.2, "upper_mark_eV": -3.1}, "Ag 4d": {"electrons_per_atom": 9.9, "centre_eV": -4.86, "lower_mark_eV": -4.9, "upper_mark_eV": -4.8}}, "states_at_the_fermi_level_per_eV_per_atom": 0.73, "mean_states_per_eV_per_atom_in_ranges_from_the_fermi_level": {"−1.5 to 0 eV": 0.65, "−0.3 to 0 eV": 0.73, "0 to 0.3 eV": 0.97, "0 to 1.5 eV": 1.49}, "shares_at_the_fermi_level_percent": {"Ba 5d": 77, "Ag 4d": 1, "Cu 3d": 1, "the rest": 22}, "states_at_the_fermi_level_per_eV_per_atom_of_its_element": {"Ba 5d": 0.84, "Cu 3d": 0.033, "Ag 4d": 0.018}}, "ground_state": {"method": "r²SCAN", "program": "our DFT code", "energy_above_hull_meV_per_atom": 36, "magnetic_order": "ferromagnetic", "kind_of_order_is_decided_in_this_method": false}, "notes_on_the_results": {"notes": ["Within 1.5 eV of the Fermi level the density of states, per eV and atom and averaged over about 0.1 eV, is highest (2.00) at +0.75 eV. Within 1.5 eV of the Fermi level it is lowest (0.31) at the lower end of that range.", "The remaining notes are on the crystal's structure and ground state.", "The magnetic order is undecided, since a rougher run with opposed spins, which are slight within the atomic spheres, ended near or below parallel spins and wasn't followed up. DFT often gives a metal weak moments that the real one lacks, so this one's may not be real."]}, "run_times": {"this_property": ["Our DFT code, r²SCAN single point with density of states, 2 runs (18 atoms, 60 k-points, 432-point k-mesh for the density of states, spin-polarised): 11 to 19 min each on 16 vCPUs (AMD EPYC).", "Of these, the runs added for the analysis of the shells (methods run: r²SCAN) used 3.0 vCPU-hours.", "Of these, the runs added for the analysis of the Fermi level (methods run: r²SCAN) used 5.1 vCPU-hours.", "A calculation may also rest on runs that weren't added for it."]}}